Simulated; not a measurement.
{"formula": "Au4InBi", "space_group": "F-43m", "property": "Bader charges", "method": {"name": "r²SCAN, with Bader's analysis of the density", "program": "our DFT code", "known_error": "In our tests on over 100 crystals, our DFT code's and VASP's mean charges of an element differed by 0.01 e in the median, and by about 0.3 e at most, in perchlorates, where our DFT code's match a calculation with all the electrons."}, "notes": ["A Bader charge is not an oxidation state: in a salt it's usually smaller, and in an alloy it also counts how the atoms share the space.", "Our own script averages the atoms' charges, and gives any maximum of the density on a bond between two like atoms of a non-metal or metalloid to those atoms.", "Electrons between the atoms, as in an electride, count as an atom's unless the density has a maximum there.", "The values leave out spin–orbit coupling."], "structure": {"cell": {"a": 7.95}, "sites": [["Au", "16e", 0.6251, 0.6251, 0.6251], ["In", "4a", 0, 0, 0], ["Bi", "4c", 0.25, 0.25, 0.25]], "relaxed_in": "r²SCAN", "starting_structure": "a calculated one from the Alexandria database"}, "values": {"mean_charges_e": {"Au": -0.29, "In": 0.63, "Bi": 0.53}, "mean_basin_volumes_Å3": {"Au": 20.1, "In": 20.7, "Bi": 24.4}}, "ground_state": {"method": "r²SCAN", "program": "our DFT code", "energy_above_hull_meV_per_atom": 88, "magnetic_order": "none"}, "run_times": {"this_property": ["Our DFT code, r²SCAN single point with Bader charges (6 atoms, 9×9×9 k-mesh): 19 s on 4 vCPUs (Intel Xeon)."]}}